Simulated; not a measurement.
{"formula": "La2Rh3IrSb4", "space_group": "P-4m2", "property": "orbital make-up of the electronic states", "method": {"name": "r²SCAN, with Löwdin's projections of the states", "program": "our DFT code", "known_error": "In our tests on 61 crystals, our DFT code and VASP agreed within 0.05 eV on a centre and 1 point on a share nine times in ten, but another choice of orbitals often changes a share by 10 to 60% of itself, and typically moves a centre by 0.1 eV, or by 0.3 for an early metal's d and 0.7 for a metal's p."}, "notes": ["Our DFT code projects the states on free atoms' orbitals, made orthogonal by Löwdin's method, and our own script averages over energy, so counts and shares are approximate.", "A shell's centre is the mean energy of the middle 80% of its filled states, over all its element's atoms, and its marks are the means around their 10% and 90% points. Its count includes its share of the bonds, so a formally empty shell has one too.", "Energies are from the Fermi level, and states are counted down to −12 eV, or −17 for La 5d, Sb 5s and Sb 5p. A shell may have gaps between its marks, so its centre is a mean and needn't be a level. Weight in a distant band can pull a mark far out, and the centre too.", "Densities of states are of both spins, and are converged to about 5%, except beside narrow peaks and in dips. Those at the Fermi level are averaged over about 0.1 eV, so beside a steep edge they take in its tail.", "The rest of the states lies in shells that aren't named, such as most elements' outer s, or in no orbital, as between the atoms. Most metals' empty p shells aren't projected on, so their neighbours' counts and shares take in part of that weight.", "The d shell of La is wide enough to take in part of the neighbours' states, so its weight in the filled states and at the Fermi level can be too high.", "The f shell of La is empty in the free atom, so its count is mixed in from other states, and its weight in the filled states and at the Fermi level depends much on the projection.", "These states are calculated without spin–orbit coupling, which would split Ir 5d and Sb 5p.", "The remaining notes are on the crystal's structure and ground state.", "The magnetic orders were compared without spin–orbit coupling, which is strong on Rh, and can change which is lowest."], "caution": "The crystal's structure or ground state is in some doubt; see the notes after the results.", "values": {"filled_shells": {"La 5d": {"electrons_per_atom": 2.2, "centre_eV": -2.49, "lower_mark_eV": null, "upper_mark_eV": -0.3}, "La 4f": {"electrons_per_atom": 0.2, "centre_eV": -1.8, "lower_mark_eV": -4.9, "upper_mark_eV": -0.2}, "Rh 4d": {"electrons_per_atom": 8.5, "centre_eV": -2.77, "lower_mark_eV": -4.8, "upper_mark_eV": -1.2}, "Ir 5d": {"electrons_per_atom": 8.2, "centre_eV": -2.8, "lower_mark_eV": -4.8, "upper_mark_eV": -1.1}, "Sb 5s": {"electrons_per_atom": 1.5, "centre_eV": -10.27, "lower_mark_eV": -11.5, "upper_mark_eV": -5.6}, "Sb 5p": {"electrons_per_atom": 3.3, "centre_eV": -3.97, "lower_mark_eV": -6.0, "upper_mark_eV": -1.0}}, "states_at_the_fermi_level_per_eV_per_atom": 0.57, "mean_states_per_eV_per_atom_in_ranges_from_the_fermi_level": {"−1.5 to 0 eV": 0.61, "−0.3 to 0 eV": 0.56, "0 to 0.3 eV": 0.49, "0 to 1.5 eV": 0.44}, "shares_at_the_fermi_level_percent": {"Rh 4d": 26, "La 5d": 25, "Sb 5p": 22, "Ir 5d": 12, "Sb 5s": 4, "La 4f": 4, "the rest": 6}, "states_at_the_fermi_level_per_eV_per_atom_of_its_element": {"La 5d": 0.72, "La 4f": 0.11, "Rh 4d": 0.49, "Ir 5d": 0.69, "Sb 5s": 0.063, "Sb 5p": 0.31}}, "structure": {"cell": {"a": 4.558, "c": 10.483}, "sites": [["La", "2g", 0, 0.5, 0.2461], ["Rh", "1a", 0, 0, 0], ["Rh", "2g", 0, 0.5, 0.6212], ["Ir", "1b", 0.5, 0.5, 0], ["Sb", "1c", 0.5, 0.5, 0.5], ["Sb", "1d", 0, 0, 0.5], ["Sb", "2g", 0, 0.5, 0.8679]], "relaxed_in": "r²SCAN", "starting_structure": "a calculated one from the Alexandria database"}, "ground_state": {"method": "r²SCAN", "program": "our DFT code", "energy_above_hull_meV_per_atom": 16, "magnetic_order": "ferromagnetic", "kind_of_order_is_decided_in_this_method": false}, "notes_on_the_results": {"notes": ["Part of La 5d lies far down, among the s bands, which pull its lower mark down to −7.7 eV, so that isn't given as a value.", "Within 1.5 eV of the Fermi level the density of states, per eV and atom and averaged over about 0.1 eV, is highest (0.87) at the lower end of that range. Within 1.5 eV of the Fermi level it is lowest (0.36) at +0.85 eV.", "The remaining notes are on the crystal's structure and ground state.", "The magnetic order is undecided, since the lowest states are too close to rank with confidence. DFT often gives a metal weak moments that the real one lacks, so this one's may not be real."]}, "run_times": {"this_property": ["Our DFT code, r²SCAN single point with density of states (10 atoms, 256 k-points, 1,575-point k-mesh for the density of states, spin-polarised): 82 s on 16 vCPUs (AMD EPYC)."]}}